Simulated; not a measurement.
{"formula": "NbV3O8", "space_group": "Cm", "property": "surface energy and band edges", "of": {"face": "(2 0 1)", "terminations": ["O, with O at 0.88 Å, Nb at 1.55 Å and O at 2.08 Å beneath it as cut", "O, with O at 0.72 Å, V at 1.45 Å and O at 2.07 Å beneath it as cut"]}, "method": {"name": "r²SCAN+U (U = 1 eV on V) on a slab", "program": "dft"}, "notes": ["The cut isn't flat, but goes round some atoms.", "The cut breaks 10.4 V–O (1.76 to 2.00 Å) bonds per nm², for the two new faces together.", "The slab's two sides differ, so its energy and stress are their means, and any pair of numbers is in the order of the terminations.", "In the slab, the orbitals that have a U started from the crystal's own filling. The free atoms were slightly shaken. The outer ions' other fillings weren't searched, and one may lie lower.", "The slab is bare and stoichiometric. A learned potential (PET-OMat) chose its cut and starting positions, from which r²SCAN+U relaxed it, with its middle held.", "The remaining notes are on the crystal's structure and ground state.", "In our tests on oxides, the gap in r²SCAN with a U missed measured ones by 0.5 eV on average, and was about as often too wide as too narrow.", "r²SCAN+U can choose the wrong magnetic order, or give one to a crystal that really has none."], "caution": "Some of these results are doubtful; see the notes after them.", "structure": {"cell": {"a": 12.191, "b": 3.794, "c": 6.59, "beta": 106.45}, "sites": [["Nb", "2a", 0, 0, 0], ["V", "2a", 0.0998, 0, 0.5808], ["V", "2a", 0.2956, 0, 0.9725], ["V", "2a", 0.3963, 0, 0.5445], ["O", "2a", 0.0635, 0, 0.2816], ["O", "2a", 0.1352, 0, 0.9068], ["O", "2a", 0.2497, 0, 0.6453], ["O", "2a", 0.3332, 0, 0.2889], ["O", "2a", 0.4617, 0, 0.9357], ["O", "2a", 0.5569, 0, 0.5713], ["O", "2a", 0.8342, 0, 0.9837], ["O", "2a", 0.9371, 0, 0.6283]], "relaxed_in": "r²SCAN+U (U = 1 eV on V)", "starting_structure": "a calculated one from the Materials Project", "slab": {"atoms": 72, "thickness_A": 11.4, "surface_cell": {"a": 7.59, "b": 10.34, "gamma": 100.6}}}, "values": {"mean_surface_energy_J_per_m2": null, "ionisation_energy_eV": null, "electron_affinity_eV": null}, "ground_state": {"method": "r²SCAN+U", "program": "dft", "energy_above_hull_meV_per_atom": 30, "magnetic_order": "antiferromagnetic"}, "notes_on_the_results": {"notes": ["The slab, or the cell that it's set against, may not have kept the crystal's state of spins and orbitals, since the slab has under a quarter of that cell's gap. So its figures are unreliable, and none is given as a value."], "on_the_method": {"known_error": "None applies, since it gives no value."}}, "run_times": {"this_property": ["The learned potential PET-OMat, first guess at the structure, which DFT may not use (24 atoms): 17 s on 4 vCPUs (Intel Xeon).", "The learned potential PET-OMat, screening and relaxations of candidate slabs, 7 runs: from 9 s (at most 96 atoms) to 6.7 min (at most 96 atoms, 11 faces) on 16 vCPUs, summing to 25 min.", "r²SCAN+U single point, 21 runs (spin-polarised): from 8 s (24 atoms, 42 k-points) to 24 min (72 atoms, 72 k-points, cell with vacuum) on 16 vCPUs, summing to 93 min.", "r²SCAN+U single point (120 atoms, 48 k-points, spin-polarised, cell with vacuum): 26 min on 32 vCPUs (Intel Xeon).", "r²SCAN+U relaxation in a fixed cell, 5 runs (spin-polarised): from 30 s (24 atoms, 42 k-points, 6 steps) to 16 min (144 atoms, 3 k-points, cell with vacuum, 20 steps) on 16 vCPUs (AMD EPYC), summing to 33 min.", "r²SCAN+U single point, with its SCF unconverged, 2 runs (120 atoms, 6 k-points, spin-polarised, cell with vacuum): 66 min to 2.0 h each on 16 vCPUs.", "r²SCAN+U single point, out of memory (120 atoms, 6 k-points, spin-polarised, cell with vacuum): 8 s on 32 vCPUs (Intel Xeon).", "r²SCAN+U single point with band energies (24 atoms, 24 k-points, bands at 1 k-point, spin-polarised): 9 s on 16 vCPUs (AMD EPYC).", "HSE06 single point with band energies (24 atoms, 24 k-points, bands at 2 k-points, spin-polarised): 45 s on 16 vCPUs (AMD EPYC).", "Together these used 103 vCPU-hours.", "These runs were for 7 cuts of its faces together."]}}